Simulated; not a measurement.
{"formula": "Zr2ZnAl", "space_group": "I4/mmm", "property": "Bader charges", "method": {"name": "r²SCAN, with Bader's analysis of the density", "program": "our DFT code", "known_error": "In our tests on over 100 crystals, our DFT code's and VASP's mean charges of an element differed by 0.01 e in the median, and by about 0.3 e at most, in perchlorates, where our DFT code's match a calculation with all the electrons."}, "notes": ["A Bader charge is not an oxidation state: in a salt it's usually smaller, and in an alloy it also counts how the atoms share the space.", "Our own script averages the atoms' charges, and gives any maximum of the density on a bond between two like atoms of a non-metal or metalloid to those atoms.", "Electrons between the atoms, as in an electride, count as an atom's unless the density has a maximum there."], "values": {"mean_charges_e": {"Zr": 0.89, "Zn": -0.97, "Al": -0.81}, "mean_basin_volumes_Å3": {"Zr": 17.3, "Zn": 19.8, "Al": 20.9}}, "structure": {"cell": {"a": 4.335, "c": 8.003}, "sites": [["Zr", "4d", 0, 0.5, 0.25], ["Zn", "2a", 0, 0, 0], ["Al", "2b", 0, 0, 0.5]], "relaxed_in": "r²SCAN", "starting_structure": "a calculated one from the Alexandria database"}, "ground_state": {"method": "r²SCAN", "program": "our DFT code", "energy_above_hull_meV_per_atom": 68, "magnetic_order": "none"}, "run_times": {"this_property": ["Our DFT code, r²SCAN single point with Bader charges (4 atoms, 15×15×15 k-mesh): 31 s on 4 vCPUs (Intel Xeon)."]}}